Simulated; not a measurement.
{"formula": "Na4Al3Si3O12Cl", "space_group": "P-43n", "property": "dielectric response", "method": {"name": "r²SCAN perturbation theory, at 0 K", "program": "dft", "known_error": "In our tests against measurements, in r²SCAN, electronic permittivities of main-group and closed-shell compounds were typically 4% too high (65 crystals), and static ones under 20 were 4% off (85, mostly measured at room temperature)."}, "notes": ["The indices and the reflectance, at normal incidence, hold well below the gap and above the vibrations, and the polarisability is by Clausius and Mossotti's relation.", "Tensors have x along a and y in the plane of a and b, and a Born tensor is that of the atom at its site's listed position, with a row for each direction of the field.", "The listed frequencies are harmonic, at Γ and transverse, with each degenerate set given once. Stability away from Γ wasn't calculated.", "The static permittivity is for a cell that keeps its shape, so it leaves out any part from a piezoelectric strain.", "The remaining notes are on the crystal's structure and ground state.", "The gap in r²SCAN is typically 20 to 30% too narrow, by our tests."], "caution": "The crystal's structure or ground state is in some doubt; see the notes after the results.", "structure": {"cell": {"a": 8.867}, "sites": [["Na", "8e", 0.1771, 0.1771, 0.1771], ["Al", "6c", 0.25, 0.5, 0], ["Si", "6d", 0.25, 0, 0.5], ["O", "24i", 0.0641, 0.3612, 0.649], ["Cl", "2a", 0, 0, 0]], "relaxed_in": "r²SCAN", "starting_structure": "a measured one from the Crystallography Open Database"}, "values": {"static_permittivity": 4.8, "electronic_permittivity": 2.21, "ionic_permittivity": 2.59, "refractive_index": 1.49, "principal_refractive_indices": [1.485, 1.485, 1.485], "birefringence": 0.0, "reflectance_below_the_gap": 0.038, "electronic_polarisability_Å3_per_formula_unit": 23.9, "static_permittivity_tensor": [[4.8, 0, 0], [0, 4.8, 0], [0, 0, 4.8]], "electronic_permittivity_tensor": [[2.21, 0, 0], [0, 2.21, 0], [0, 0, 2.21]], "born_charges_e": [{"site": "Na", "mean": 1.04, "tensor": [[1.04, -0.02, -0.01], [-0.01, 1.04, -0.02], [-0.02, -0.01, 1.04]]}, {"site": "Al", "mean": 2.59, "tensor": [[2.86, 0, 0], [0, 2.46, 0.19], [0, -0.19, 2.46]]}, {"site": "Si", "mean": 2.99, "tensor": [[3.19, 0, 0], [0, 2.88, -0.18], [0, 0.18, 2.88]]}, {"site": "O", "mean": -1.66, "tensor": [[-1.27, 0.09, 0.05], [0.14, -1.89, -0.66], [0, -0.67, -1.81]]}, {"site": "Cl", "mean": -1.01}], "infrared_active_frequencies_cm-1": [96, 111, 130, 156, 189, 205, 240, 297, 369, 410, 431, 460, 674, 718, 738, 970, 977, 991], "permittivity_that_each_adds": [0.6, 0.09, 0.0, 0.0, 0.06, 0.67, 0.02, 0.05, 0.0, 0.02, 0.4, 0.13, 0.05, 0.03, 0.06, 0.2, 0.2, 0.01], "other_optical_frequencies_cm-1": [79, 94, 117, 145, 175, 175, 176, 181, 201, 201, 222, 233, 238, 269, 271, 281, 294, 350, 357, 407, 408, 469, 480, 499, 511, 571, 612, 634, 702, 737, 960, 983, 989, 1012, 1022, 1060, 1080], "highest_polar_longitudinal_frequency_cm-1": 1071}, "measured": ["Measured: refractive index 1.485 (sodalite, at 589 nm).", "Measured: refractive index 1.48 (sodalite, at 589 nm).", "Measured: refractive index 1.48 (sodalite, at 589 nm, mineral).", "Measured: static permittivity 6.8 (sodalite)."], "ground_state": {"method": "r²SCAN", "program": "dft", "energy_above_hull_meV_per_atom": 0, "magnetic_order": "none"}, "notes_on_the_results": {"notes": ["Of the 2.59 that the ions add to the mean permittivity, 0.67 comes from the vibration at 205 cm⁻¹ (kinetic energy 59% Na and 29% O), 0.60 from that at 96 cm⁻¹ (43% O, 27% Cl and 23% Na) and 0.40 from that at 431 cm⁻¹ (54% O, 32% Al and 14% Si). The polar vibrations' mean frequency, weighted by what each adds and taken over inverse squares, is 165 cm⁻¹.", "The lowest optical vibration's kinetic energy is 55% Cl and 35% Na, and the highest one's 69% O and 31% Si.", "The remaining notes are on the crystal's structure and ground state.", "Learned potentials relaxed some other structures of this formula and put them higher, and DFT didn't calculate them, so one may still be lower."]}, "run_times": {"this_property": ["r²SCAN DFPT Γ-point phonons, permittivity and Born charges with their ground state (46 atoms, 3×3×3 k-mesh, further k-points of its own for the field's response): 93 s on 16 vCPUs (AMD EPYC)."]}}